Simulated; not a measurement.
{"formula": "Ti3CNS", "space_group": "P-3m1", "property": "band gap", "method": {"name": "HSE06, without phonons or spin–orbit coupling", "program": "dft", "known_error": "In our tests HSE06 closed several narrow gaps, of up to 0.3 eV, and an optical one of 0.75 eV. A zero can also be false where the real crystal has a lower symmetry."}, "notes": ["The calculation keeps the crystal's symmetry, so it could miss a gap that needs orbitals or charges to order, or atoms to pair."], "values": {"band_gap_eV": 0.0}, "structure": {"cell": {"a": 3.127, "c": 16.164}, "sites": [["Ti", "1a", 0, 0, 0], ["Ti", "1b", 0, 0, 0.5], ["Ti", "2d", "1/3", "2/3", 0.1431], ["Ti", "2d", "1/3", "2/3", 0.3556], ["C", "2d", "1/3", "2/3", 0.5785], ["N", "2d", "1/3", "2/3", 0.9263], ["S", "2c", 0, 0, 0.2474]], "relaxed_in": "r²SCAN", "starting_structure": "a calculated one from the Open Quantum Materials Database"}, "ground_state": {"method": "r²SCAN", "program": "dft", "energy_above_hull_meV_per_atom": 83, "band_gap_eV": 0.0, "magnetic_order": "none"}, "run_times": {"this_property": ["HSE06 single point with band energies (12 atoms, 144 k-points, bands at 13 k-points): 37 s on 16 vCPUs (Intel Xeon).", "HSE06 single point (12 atoms, 144 k-points): 25 s on 16 vCPUs (Intel Xeon).", "Together these used 17 vCPU-minutes."]}}